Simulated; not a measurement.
{"formula": "Sb2TeSe2", "space_group": "R-3m", "property": "orbital make-up of the electronic states", "method": {"name": "r²SCAN+rVV10, with Löwdin's projections of the states", "program": "our DFT code", "known_error": "In our tests on 61 crystals, our DFT code and VASP agreed within 0.05 eV on a centre and 1 point on a share nine times in ten, but another choice of orbitals often changes a share by 10 to 60% of itself, and typically moves a centre by 0.1 eV, or by 0.3 for an early metal's d and 0.7 for a metal's p."}, "notes": ["Our DFT code projects the states on free atoms' orbitals, made orthogonal by Löwdin's method, and our own script averages over energy, so counts and shares are approximate.", "A shell's centre is the mean energy of the middle 80% of its filled states, over all its element's atoms, and its marks are the means around their 10% and 90% points. Its count includes its share of the bonds, so a formally empty shell has one too.", "Energies are from the valence-band top, and states are counted down to −17 eV. A shell may have gaps between its marks, so its centre is a mean and needn't be a level. Weight in a distant band can pull a mark far out, and the centre too.", "The shares of the highest filled and the lowest empty state are means over any states that are degenerate with them. Those within 0.3 eV can differ, since a flatter band nearby can outweigh that state.", "The rest of the states lies in shells that aren't named, such as most elements' outer s, or in no orbital, as between the atoms.", "These states are calculated without spin–orbit coupling, which would split Sb 5p, Se 4p and Te 5p, and could mix or swap the make-up of the band edges.", "The remaining notes are on the crystal's structure and ground state.", "The ground state's two gaps alone don't show whether spin–orbit coupling has inverted the bands.", "Without spin–orbit coupling, a narrow gap in r²SCAN+rVV10 of a compound of Sb, Te, Hg or Tl can be too wide as well as too narrow.", "With spin–orbit coupling a gap in r²SCAN+rVV10 is usually too narrow, unless the bands are inverted, so it needn't be nearer the real one than the gap without."], "caution": "The crystal's structure or ground state is in some doubt; see the notes after the results.", "values": {"filled_shells": {"Sb 5s": {"electrons_per_atom": 1.9, "centre_eV": -8.8, "lower_mark_eV": -12.8, "upper_mark_eV": -1.5}, "Sb 5p": {"electrons_per_atom": 2.6, "centre_eV": null, "lower_mark_eV": null, "upper_mark_eV": -2.2}, "Te 5s": {"electrons_per_atom": 1.8, "centre_eV": -11.22, "lower_mark_eV": -12.4, "upper_mark_eV": -6.9}, "Te 5p": {"electrons_per_atom": 4.4, "centre_eV": -2.7, "lower_mark_eV": -6.6, "upper_mark_eV": -0.8}, "Se 4p": {"electrons_per_atom": 4.4, "centre_eV": -2.99, "lower_mark_eV": -6.0, "upper_mark_eV": -0.8}}, "shares_within_0.3_eV_of_the_valence_band_top_percent": {"Se 4p": 59, "Te 5p": 16, "Sb 5s": 16, "Sb 5p": 5, "the rest": 3}, "shares_within_0.3_eV_of_the_conduction_band_bottom_percent": {"Sb 5p": 70, "Se 4p": 14, "Te 5s": 4, "Te 5p": 2, "Sb 5s": 1, "the rest": 10}, "shares_of_the_highest_filled_state_percent": {"Se 4p": 70, "Sb 5s": 18, "Te 5p": 5, "Sb 5p": 3, "the rest": 5}, "shares_of_the_lowest_empty_state_percent": {"Sb 5p": 80, "Se 4p": 6, "Te 5s": 2, "the rest": 12}}, "structure": {"cell": {"a": 4.117, "c": 29.586}, "sites": [["Sb", "6c", 0, 0, 0.403], ["Te", "3a", 0, 0, 0], ["Se", "6c", 0, 0, 0.2131]], "relaxed_in": "r²SCAN+rVV10", "starting_structure": "a calculated one from the Materials Project"}, "ground_state": {"method": "r²SCAN+rVV10", "program": "our DFT code", "energy_above_hull_meV_per_atom": 47, "magnetic_order": "none"}, "notes_on_the_results": {"notes": ["Part of Sb 5p lies far down, among the s bands, which pull its lower mark down to −10.6 eV, and can pull its centre too, which comes out at −4.33 eV, so neither is given as a value.", "The remaining notes are on the crystal's structure and ground state.", "Another structure of this formula, one from the Materials Project in space group R3m, lies 38 meV per atom below the crystal."]}, "run_times": {"this_property": ["Our DFT code, r²SCAN+rVV10 single point with density of states (5 atoms, 8×8×8 k-mesh, 16×16×16 k-mesh for the density of states): 21 s on 16 vCPUs (Intel Xeon)."]}}